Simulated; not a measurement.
{"formula": "PuF4", "space_group": "Fmmm", "property": "refractive index and optical absorption", "method": {"name": "r²SCAN+rVV10 by independent particles, moved to HSE06's gap, without excitons, local fields, phonons or spin–orbit coupling", "program": "dft", "known_error": "We have no test on magnets, and in our tests on 54 other crystals with direct gaps over 1.2 eV, it missed the refractive index measured below the gap by 3% on average."}, "notes": ["Spin–orbit coupling, which is left out, splits a partly filled f shell, and may change the gap and this spectrum markedly.", "The onsets share the error of HSE06's gap. We have no test on such magnets, and in our tests on four magnetic dioxides of actinides HSE06 missed the measured gap by 0.3 eV on average.", "The remaining notes are on the crystal's structure and ground state.", "A partly filled 5f shell has several states in r²SCAN, and a calculation can end in one that is up to 0.1 eV per atom above the lowest, with another gap and another ranking of the magnetic orders. An order of the 5f electrons can distort a crystal far more here than it really does: in our tests it strained a cubic one by 3.5%.", "r²SCAN puts the filled 5f levels of plutonium too high and the empty ones too low, so the real gap may be much wider than r²SCAN's, as it was by 1.5 to 2 eV in our tests of three dioxides.", "r²SCAN+rVV10 can choose the wrong magnetic order, or give one to a crystal that really has none."], "caution": "Some of these results are doubtful; see the notes after them.", "structure": {"cell": {"a": 4.742, "b": 6.972, "c": 7.576}, "sites": [["Pu", "4a", 0, 0, 0], ["F", "8d", 0.25, 0, 0.25], ["F", "8h", 0, 0.3114, 0]], "relaxed_in": "r²SCAN+rVV10", "starting_structure": "a calculated one from the Open Quantum Materials Database"}, "values": {"refractive_index_at_long_wavelengths": 1.74, "electronic_permittivity": 3.04, "refractive_index_at_589_nm": 1.77, "refractive_index_at_589_nm_by_polarisation": {"along a": 1.71, "along b": 1.81, "along c": 1.78}, "birefringence_at_long_wavelengths": 0.091, "birefringence_at_589_nm": 0.1, "abbe_number": 43, "onset_of_direct_absorption_at_1_per_μm_eV": 3.99, "onset_above_band_gap_eV": 0.07, "onset_of_direct_absorption_at_10_per_μm_eV": 5.8, "direct_absorption_at_589_nm_per_μm": 0, "efficiency_of_an_ideal_solar_cell_0.5_μm_thick_by_direct_absorption_percent": 0.0}, "measured": ["Measured on PuF4 (ZrF4 type, C2/c): refractive index 1.577 (single crystal, at 589 nm, least principal value).", "Measured on PuF4 (ZrF4 type, C2/c): refractive index 1.612 (single crystal, at 589 nm, middle principal value).", "Measured on PuF4 (ZrF4 type, C2/c): refractive index 1.629 (single crystal, at 589 nm, greatest principal value)."], "ground_state": {"method": "r²SCAN+rVV10", "program": "dft", "energy_above_hull_meV_per_atom": 73, "magnetic_order": "antiferromagnetic"}, "notes_on_the_results": {"notes": ["Every transition is moved up by 2.22 eV, which makes the least direct gap 3.97 eV, as in HSE06. The band gap in HSE06 is 3.91 eV, and without phonons nothing is absorbed between the two.", "The transition across r²SCAN+rVV10's least direct gap is forbidden or nearly so: its Kane energy 2|p|²/m is under 0.01 eV. No transition at that point up to 3.0 eV higher has a mean Kane energy of 1 eV.", "Some polarisation reaches 1 per μm at 3.97 eV, and at 4.35 eV all of them do, a spread of 0.38 eV. By axis, it is first reached at 4.35 eV along a, 3.97 eV along b and 4.05 eV along c. In between, the strongest absorption falls back to 0.10 per μm, at 4.23 eV.", "Up to 11 eV, the mean ε₂, smoothed by 0.1 eV, has peaks of 1.4 at 6.5 eV, 1.9 at 7.7 eV, 2.5 at 8.8 eV and 2.4 at 9.6 eV.", "The shift exceeds the gap that it corrects, so the strength of the absorption near the edge is uncertain. Where that absorption is strong, the index is uncertain too, even at long wavelengths. In a magnet one shift for all transitions is crude, and those within an ion's own shell, which colour many such crystals, are missing. With Pu, spin–orbit coupling could lower the edge by anything from almost nothing to about 1.2 eV, and no value from this spectrum is corrected for that. If p, d or f levels of Pu form a band edge, spin–orbit coupling mixes them, which can brighten a weak or forbidden transition, though not one that parity forbids, and can shrink the spread between polarisations. r²SCAN+rVV10 misplaces the f levels of Pu, so the transitions from or to them are unreliable.", "The remaining notes are on the crystal's structure and ground state.", "The crystal's relaxation began in space group I4/mmm with 5 atoms in the primitive cell, and didn't keep that symmetry.", "The crystal lies 73 meV per atom above another structure of this formula, one from the Materials Project in space group C2/c.", "The ground state's moments on plutonium are the spins alone, without the orbital moments that spin–orbit coupling brings. The real moments on plutonium, and their order, may be quite different, or they may vanish."]}, "run_times": {"this_property": ["HSE06 single point with band energies, 2 runs (10 atoms, 54 k-points, bands at 9 k-points, spin-polarised): 1.8 to 1.9 min each on 16 vCPUs (AMD EPYC).", "PBEsol+U single point, 2 runs (10 atoms, 3×3×3 k-mesh, spin-polarised): 5 to 8 s each on 4 vCPUs (AMD EPYC).", "PBEsol+U search for the lowest filling of the orbitals (10 atoms, 3×3×3 k-mesh, spin-polarised, light settings): 11 s on 4 vCPUs (AMD EPYC).", "r²SCAN+rVV10 single point with independent-particle optics, 2 runs (10 atoms, 300 k-points, spin-polarised): 20 s (1 k-point for the optics, 39 empty bands) and 83 s (53 empty bands, k·p interpolation between the k-points) on 16 vCPUs (AMD EPYC).", "Together these used 88 vCPU-minutes."]}}